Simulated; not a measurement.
{"formula": "Pb3V2O8", "space_group": "P2_1/c", "property": "Bader charges", "method": {"name": "r²SCAN, with Bader's analysis of the density", "program": "our DFT code", "known_error": "In our tests on over 100 crystals, our DFT code's and VASP's mean charges of an element differed by 0.01 e in the median, and by about 0.3 e at most, in perchlorates, where our DFT code's match a calculation with all the electrons."}, "notes": ["Sites are numbered by element in the order of the structure's list, and are given only where an element's atoms differ by 0.05 e or more.", "A Bader charge is not an oxidation state: in a salt it's usually smaller, and in an alloy it also counts how the atoms share the space.", "Our own script averages the atoms' charges, and gives any maximum of the density on a bond between two like atoms of a non-metal or metalloid to those atoms.", "The values leave out spin–orbit coupling.", "The remaining notes are on the crystal's structure and ground state.", "In our tests on thirteen oxides of pentavalent V, the gap in r²SCAN was from 13% narrower than the measured one to 30% wider, and more often wider.", "With spin–orbit coupling a gap in r²SCAN is usually too narrow, so it needn't be nearer the real one than the gap without."], "values": {"mean_charges_e": {"Pb": 1.49, "V": 2.23, "O": -1.12}, "charges_of_unlike_sites_e": {"Pb1": 1.53, "Pb2": 1.46}, "mean_basin_volumes_Å3": {"Pb": 21.8, "V": 7.5, "O": 15.2}}, "structure": {"cell": {"a": 7.459, "b": 6.332, "c": 9.411, "beta": 114.83}, "sites": [["Pb", "2a", 0, 0, 0], ["Pb", "4e", 0.3849, 0.0989, 0.7889], ["V", "4e", 0.2038, 0.5195, 0.9027], ["O", "4e", 0.036, 0.044, 0.7245], ["O", "4e", 0.2464, 0.1993, 0.524], ["O", "4e", 0.2772, 0.7381, 0.0176], ["O", "4e", 0.3309, 0.0259, 0.2878]], "relaxed_in": "r²SCAN", "starting_structure": "a calculated one from the Materials Project"}, "ground_state": {"method": "r²SCAN", "program": "our DFT code", "energy_above_hull_meV_per_atom": 0, "magnetic_order": "none"}, "run_times": {"this_property": ["Our DFT code, r²SCAN single point with Bader charges (26 atoms, 100 k-points): 20 s on 16 vCPUs (AMD EPYC)."]}}